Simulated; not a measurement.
{"formula": "LiNb3Cl8", "space_group": "Cmce", "property": "band gap under pressure", "method": {"name": "r²SCAN, from cells of slightly less and more volume with the shape and atoms relaxed, at 0 K", "program": "dft", "known_error": "In our tests of r²SCAN on nine mostly stiff crystals without moments, the gap's dE/d ln V was on average 1.0 eV from the measured one and its dE/dP 7 meV per GPa, though a soft crystal's error per GPa can be many times that."}, "caution": "Some of these results are doubtful; see the notes after them.", "values": {"gap_slope_with_pressure_meV_per_GPa": -21.0, "gap_slope_with_log_volume_eV": 0.51, "least_direct_gap_slope_with_log_volume_eV": 0.51, "hydrostatic_bulk_modulus_GPa": 24.4}, "structure": {"cell": {"a": 12.882, "b": 13.299, "c": 13.506}, "sites": [["Li", "8f", 0, 0.0815, 0.0862], ["Nb", "8d", 0.3396, 0, 0], ["Nb", "8f", 0, 0.0907, 0.3776], ["Nb", "8f", 0, 0.1246, 0.5898], ["Cl", "8d", 0.1343, 0, 0], ["Cl", "8f", 0, 0.0406, 0.7527], ["Cl", "8f", 0, 0.2061, 0.207], ["Cl", "8f", 0, 0.2438, 0.96], ["Cl", "16g", 0.1876, 0.1094, 0.3566], ["Cl", "16g", 0.188, 0.147, 0.6072]], "relaxed_in": "r²SCAN", "starting_structure": "a calculated one from the Materials Project"}, "ground_state": {"method": "r²SCAN", "program": "dft", "energy_above_hull_meV_per_atom": 0, "band_gap_eV": 1.01, "magnetic_order": "none"}, "notes_on_the_results": {"notes": ["With 2% less and more volume (steps of 0.02 in ln V), and the shape and atoms relaxed, the pressure changes by +0.52 and −0.45 GPa, which is a bulk modulus of 24.4 GPa. Each 1% of volume changes a by 0.40%, b by 0.31% and c by 0.30%.", "The r²SCAN gap changes by −10 meV when squeezed and by +10 meV when stretched, so dE/d ln V is 0.51 eV and dE/dP is −21.0 meV per GPa.", "The gap stays direct, so the least direct gap has nearly the same slope.", "A slope of under 1 eV in the volume is within the method's error, so even its sign is unsure.", "The remaining notes are on the crystal's structure and ground state.", "At its size, the gap in r²SCAN is typically 20 to 40% too narrow, by our tests, and can be under half the real one."]}, "run_times": {"this_property": ["r²SCAN relaxation in a fixed cell, 6 runs (48 atoms, 32 k-points): from 47 s (3 steps) to 2.2 min (5 steps) on 16 vCPUs (Intel Xeon), summing to 7.8 min.", "r²SCAN single point with band energies, 3 runs (48 atoms, 8 k-points, bands at 12 k-points): 16 to 24 s each on 16 vCPUs (Intel Xeon), summing to 60 s.", "Together these used 2.3 vCPU-hours."]}}